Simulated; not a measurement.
{"formula": "YRh2Ga2", "space_group": "P4/nmm", "property": "relaxed structure and formation energy", "method": {"name": "r²SCAN", "program": "dft", "known_error": "On alloys and other crystals with few anions or none in our tests, it missed measured formation enthalpies by 0.05 eV per atom and volumes by 1.5% on average. Its competing phases and elements may have used any of our builds. Put on one zero, their energies agreed within 0.13 meV per atom in nine of ten, but about one magnetic run in fifty ended in another state."}, "notes": ["A learned potential took the relaxation's first steps, and DFT finished it. No distortion of lower symmetry was looked for, except any that an order of spins or orbitals brings, so the crystal may be unstable against one.", "The hull is built from a list of measured and predicted phases of these elements, in the same method. Most of those were relaxed by a learned potential and then loosely by DFT, which in a few left the potential's cell as it was.", "In our tests the cohesive energies of 22 transition metals missed by 0.4 eV per atom on average, and a compound carries its elements' errors in proportion.", "The states at the Fermi level are averaged over about 0.1 eV.", "A label such as Rh1 counts that element's sites, in the structure's order.", "The formation energy is relative to hcp Y (ferromagnetic in r²SCAN, unlike the real metal; the moments lower that metal by about 40 meV per Y atom), fcc Rh and α-Ga."], "structure": {"origin_choice": 2, "cell": {"a": 4.242, "c": 9.86}, "sites": [["Y", "2c", 0.25, 0.25, 0.2365], ["Rh", "2a", 0.75, 0.25, 0], ["Rh", "2c", 0.25, 0.25, 0.6283], ["Ga", "2b", 0.75, 0.25, 0.5], ["Ga", "2c", 0.25, 0.25, 0.874]], "relaxed_in": "r²SCAN", "before_relaxation": {"source": "a calculated one from the Open Quantum Materials Database", "space_group": "P4/nmm", "origin_choice": 2, "cell": {"a": 4.247, "c": 10.047}, "sites": [["Y", "2c", 0.25, 0.25, 0.2384], ["Rh", "2a", 0.75, 0.25, 0], ["Rh", "2c", 0.25, 0.25, 0.6308], ["Ga", "2b", 0.75, 0.25, 0.5], ["Ga", "2c", 0.25, 0.25, 0.874]]}}, "values": {"formation_energy_eV_per_atom": -0.875, "energy_above_hull_meV_per_atom": 10, "cohesive_energy_eV_per_atom": 5.01, "band_gap_eV": 0.0, "states_at_fermi_level_per_eV_per_atom": 0.46, "unenhanced_sommerfeld_coefficient_mJ_per_K2_per_mol_of_atoms": 1.08, "density_g_per_cm3": 8.13, "volume_Å3_per_atom": 17.74, "magnetic_order": "none", "dimensions_of_bonding": 3, "is_polar": false, "nearest_neighbours_Å": {"Rh–Ga": 2.42, "Y–Rh": 3.15}, "neighbours": {"Y": "8 Rh (4 at 3.15 and 4 at 3.28 Å) and 8 Ga (4 at 3.19 and 4 at 3.35 Å)", "Rh1": "4 Ga at 2.46 Å, 4 Rh at 3.00 Å and 4 Y at 3.15 Å [distorted cuboctahedron]", "Rh2": "5 Ga (1 at 2.42 and 4 at 2.47 Å) and 4 Y at 3.28 Å", "Ga1": "4 Rh at 2.47 Å, 4 Ga at 3.00 Å and 4 Y at 3.35 Å", "Ga2": "5 Rh (1 at 2.42 and 4 at 2.46 Å) and 4 Y at 3.19 Å"}, "lowest_mixture_of_other_formulas": [{"formula": "Y2Rh4Ga3", "space_group": "Cmce", "share_of_atoms": 0.6, "formation_energy_eV_per_atom": -0.909, "structure_is_from": "OQMD"}, {"formula": "Y2Rh3Ga5", "space_group": "Ibam", "share_of_atoms": 0.333, "formation_energy_eV_per_atom": -0.876, "structure_is_from": "OQMD"}, {"formula": "RhGa", "space_group": "Pm-3m", "share_of_atoms": 0.067, "formation_energy_eV_per_atom": -0.727, "structure_is_from": "the Materials Project"}], "energy_above_that_mixture_meV_per_atom": 10}, "notes_on_the_results": {"notes": ["Another structure of this formula, one from Alexandria in space group I4/mmm, lies 7 meV per atom below the crystal. That structure has a formation energy of −0.882 eV per atom and 17.6 Å³ per atom, and is listed with 5 atoms in its primitive cell. On its own mesh of k-points, that structure's gap is zero in r²SCAN.", "The relaxed crystal is itself among the listed phases, one from OQMD.", "No lower state came from starting with parallel or opposed spins."]}, "run_times": {"relaxation_and_ground_state": ["The learned potential PET-MAD, first guess at the structure, which DFT may not use (10 atoms): 13 s on 4 vCPUs (Intel Xeon).", "r²SCAN single point, 8 runs (10 atoms): from 5 s (216 k-points, light settings) to 12 s (196 k-points, spin-polarised, light settings) on 4 vCPUs (AMD EPYC), summing to 71 s.", "r²SCAN single point, 4 runs (20 atoms, spin-polarised, light settings): from 11 s (98 k-points) to 24 s (108 k-points) on 16 vCPUs (AMD EPYC), summing to 62 s.", "r²SCAN relaxation (10 atoms, 256 k-points, 4 steps): 7 s on 16 vCPUs (AMD EPYC).", "r²SCAN single point with band energies (10 atoms, 256 k-points, bands at 126 k-points): 9 s on 16 vCPUs (AMD EPYC).", "Together these used 26 vCPU-minutes."]}}